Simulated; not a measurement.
{"formula": "Ba2CaAlGe2", "space_group": "Ibam", "property": "Bader charges", "method": {"name": "r²SCAN, with Bader's analysis of the density", "program": "our DFT code", "known_error": "In our tests on over 100 crystals, our DFT code's and VASP's mean charges of an element differed by 0.01 e in the median, and by about 0.3 e at most, in perchlorates, where our DFT code's match a calculation with all the electrons."}, "notes": ["A Bader charge is not an oxidation state: in a salt it's usually smaller, and in an alloy it also counts how the atoms share the space.", "Our own script averages the atoms' charges, and gives any maximum of the density on a bond between two like atoms of a non-metal or metalloid to those atoms.", "Electrons between the atoms, as in an electride, count as an atom's unless the density has a maximum there."], "caution": "The crystal's structure or ground state is in some doubt; see the notes after the results.", "values": {"mean_charges_e": {"Ba": 1.02, "Ca": 1.26, "Al": 1.18, "Ge": -2.24}, "mean_basin_volumes_Å3": {"Ba": 33.8, "Ca": 15.6, "Al": 13.4, "Ge": 43.0}}, "structure": {"cell": {"a": 7.064, "b": 15.051, "c": 6.871}, "sites": [["Ba", "8j", 0.2168, 0.3228, 0], ["Ca", "4a", 0, 0, 0.25], ["Al", "4b", 0.5, 0, 0.25], ["Ge", "8j", 0.2152, 0.5918, 0]], "relaxed_in": "r²SCAN", "starting_structure": "a calculated one from the Alexandria database"}, "ground_state": {"method": "r²SCAN", "program": "our DFT code", "energy_above_hull_meV_per_atom": 69, "magnetic_order": "ferromagnetic", "kind_of_order_is_decided_in_this_method": false}, "notes_on_the_results": {"notes": ["The remaining notes are on the crystal's structure and ground state.", "The magnetic order is undecided, since a rougher run with opposed spins, which are slight within the atomic spheres, ended near or below parallel spins and wasn't followed up. DFT often gives a metal weak moments that the real one lacks, so this one's may not be real."]}, "run_times": {"this_property": ["Our DFT code, r²SCAN single point with Bader charges (12 atoms, 245 k-points, spin-polarised): 35 s on 16 vCPUs (AMD EPYC)."]}}